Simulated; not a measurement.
{"step": "SiH* → H* + Si*", "face": "NiSi(010)", "about": "Part of a network of reactions for the thermal atomic layer deposition of NiSi on itself. The slab was cut from the crystal at rev-vdW-DF2's lattice (a = 5.156, b = 3.364, c = 5.600 Å), and is 6.7 Å thick, with its lowest 40% of atoms held and Ni and Si outermost. In rev-vdW-DF2 its surface energy is 16% above that of the lowest face that was tried, (111), at chemical potentials midway between those of the film's equilibria with its two neighbouring solids. In rev-vdW-DF2's tests of this slab with Cl, CO and an adatom, a finer k-mesh than the energies' moved an energy of adsorption by up to 0.01 eV (0.9%), a wider cell (where the site was the same) by 0.05 eV (3.9%), and more held layers by 0.03 eV (2.3%), where the percentages are of those energies' mean size. Large adsorbates in the wide cell also shift the top atoms sideways, by up to 0.5 Å, which those tests don't cover. ", "method": "Plane-wave PAW DFT in our DFT code. rev-vdW-DF2 made the structures and vibrations, from starts that learned potentials proposed, and r²SCAN+rVV10, optB88-vdW and RPBE are single points on those structures. optB88-vdW is close kin to rev-vdW-DF2, so their agreement shows little, and RPBE has no dispersion, so it binds large fragments too weakly. A star marks what is adsorbed. Each fragment is alone in its cell on a clean face, where a film that grows is crowded and rough. Energies are electronic, with no zero-point energy unless they say so. The slab is Ni40Si40, with its lowest 32 atoms held, in a cell of 1.16 nm² by 22.5 Å, with a dipole correction. Its k-mesh is 2×2 shifted for structures and 3×3 shifted for energies, which are extrapolated from a Gaussian smearing of 0.2 eV. Each energy had a search for lower electronic states. rev-vdW-DF2's also tested for a magnet, and the other methods have spin only where it found one. Wavenumbers are with the slab held still, so by the reduced mass the stretch of a bond to one of its atoms is too low, by up to about half where that atom is much the lighter. Reactants and products are each at their lowest found, and apart, from runs that aren't among those timed here. Atoms count as bonded within 1.22 times the sum of their covalent radii plus 0.1 Å, and hollows of different stacking aren't told apart.", "search": "The learned potential PET-MAD began 18 scans and 40 guesses with the bonds half made, and refined the lowest, which it also tried at 24 other places. Another learned potential climbed from 32 copies of the lowest tops. DFT tried 1 of the lowest paths, and a lower one may exist. Moves between sites and conformers are taken to be faster than the step. One calculator jumped between all these structures, which is the likely cause of any warning on its trajectory's energy.", "known_errors": ["Against 15 barriers of small molecules on Ru, Rh, Ir and NiAl, derived from measurements (three are those of functionals that match molecular beams, one of them RPBE), the mean absolute error was 0.41 eV (46% of the mean size) in rev-vdW-DF2, 0.50 (55%) in r²SCAN+rVV10, 0.35 (39%) in optB88-vdW and 0.16 (18%) in RPBE. On average rev-vdW-DF2 put the 7 from the gas 0.56 eV (77%) too low, the 5 splittings on the surface 0.29 eV (31%) too low and the 3 recombinations 0.28 eV (22%) too high. In rev-vdW-DF2, 29 differences between them of over 0.2 eV (0.87 on average) were 58% off, and 86% had the right sign. So rev-vdW-DF2 missed our pass mark (0.2 eV and 25%, with differences under 50% off and 85% right in sign). RPBE met it. Trends between faces are barely tested. No measured case had a halogen, a precursor or a large ligand, or was on Mo or a silicide.", "A random 162 steps were searched again on PET-MAD alone, about three times as hard and from another seed. In rev-vdW-DF2 its top was over 0.1 eV lower (about 14% of a typical barrier) in 24, and that much higher in 11. Only 10 of the lower ones were converged saddles that lead to the products, and those were at most 0.5 eV lower.", "As a test of the program alone, VASP made r²SCAN+rVV10 single points on the same structures for 1099 steps of smaller fragments without spin. Its barriers differed from our DFT code's by a mean 0.004 eV (0.6% of their mean size), and by at most 0.03."], "outcome": "The top is a saddle that was converged on DFT's forces, with a negative curvature along its mode. DFT relaxations from its two sides gave the structures before and after it. Those could stop at 0.05 eV/Å, so either may be a shelf and no true minimum.", "top_above_the_reactants_eV": {"rev-vdW-DF2": 0.12, "r²SCAN+rVV10": 0.1, "optB88-vdW": 0.16, "RPBE": 0.22, "range": "0.12 eV, 80% of their mean size (0.06 eV without RPBE)"}, "reaction_energy_eV": {"rev-vdW-DF2": -0.1, "r²SCAN+rVV10": -0.2, "optB88-vdW": -0.05, "RPBE": -0.04, "range": "0.16 eV, of values near zero (0.15 eV without RPBE)", "signs": "agree"}, "rates": {"about": "By transition-state theory, at kT/h over the highest in free energy of the top and the two sides, with no tunnelling, diffusion or count of equivalent paths. Where two fragments meet, a constant is per site, and is to be multiplied by both coverages. The adsorbate's atoms vibrate harmonically on a rigid slab, with imaginary modes and those under 50 cm⁻¹ raised to that, which understates the entropy of what is loosely bound.", "°C": [200, 300, 400], "forward": {"rev-vdW-DF2_zero_point_change_to_the_top_eV": -0.03, "rev-vdW-DF2_prefactor_over_the_top_at_300_°C_per_s": "4.1e+12", "log10_rate_constant_per_s": {"rev-vdW-DF2": [11.6, 11.8, 12.0], "r²SCAN+rVV10": [11.9, 12.0, 12.1], "optB88-vdW": [11.3, 11.5, 11.7], "RPBE": [10.6, 10.9, 11.2], "range": [1.3, 1.1, 0.9], "range_without_RPBE": [0.6, 0.5, 0.4]}}, "backward": {"rev-vdW-DF2_zero_point_change_to_the_top_eV": -0.03, "rev-vdW-DF2_prefactor_over_the_top_at_300_°C_per_s": "4.1e+12", "log10_rate_constant_per_s": {"rev-vdW-DF2": [10.6, 11.0, 11.2], "r²SCAN+rVV10": [9.8, 10.3, 10.7], "optB88-vdW": [10.7, 11.1, 11.3], "RPBE": [10.2, 10.6, 10.9], "range": [0.9, 0.8, 0.6], "range_without_RPBE": [0.9, 0.8, 0.6]}}}, "in_rev-vdW-DF2": {"apart": {"SiH*": "Si to 2 Ni and 2 Si", "H*": "H to 1 Si", "Si*": "Si to 2 Ni and 3 Si"}, "along_the_path": {"before": {"eV_against_the_top_on_the_structures_mesh": 0.0, "parting_Si1–H2_Å": 1.8, "bonded": "Si to 1 Ni and 2 Si; H to 1 Si"}, "top": {"eV_against_the_top_on_the_structures_mesh": 0.0, "parting_Si1–H2_Å": 1.96, "bonded": "Si to 1 Ni and 2 Si; H to 1 Si"}, "after": {"eV_against_the_top_on_the_structures_mesh": -0.3, "parting_Si1–H2_Å": 3.19, "bonded": "Si to 2 Ni and 3 Si; H to 1 Si"}}, "at_the_top": {"bonds_to_the_slab_Å": {"Si1–Ni(s)": [2.24], "Si1–Si(s)": [2.36, 2.52], "H2–Si(s)": [1.59]}, "bader_charge_e": -0.27, "bader_charges_e": {"Si1": 0.36, "H2": -0.63}, "work_function_eV": {"clean": 5.01, "with_it": 4.92}, "d_band_centre_of_the_bonded_atoms_when_clean_eV": -1.77, "largest_move_of_a_slab_atom_Å": 0.16, "wavenumbers_cm-1": "67i 232 313 485 636 1622", "structure_Å": "Si1 0.00 0.00 1.29; H2 -0.57 -1.87 1.38; Si(s) 0.24 -2.18 0.05; Si(s) -1.96 0.48 0.08; Ni(s) 1.74 -0.43 -0.06"}}, "run_times": ["a search for a fragment's poses with the learned potential PET-MAD (82 atoms): 136 s on 16 vCPUs (Intel Xeon).", "a search for a step's saddles with the learned potential PET-MAD (82 atoms): 420 s on 16 vCPUs (AMD EPYC).", "rev-vdW-DF2 search for a saddle and its ends in our DFT code, with the learned potential PET-MAD choosing the steps (82 atoms): 753 s on 16 vCPUs (Intel Xeon).", "rev-vdW-DF2 relaxation of a slab in our DFT code (80 atoms): 40 s on 16 vCPUs (Intel Xeon).", "rev-vdW-DF2 single point on a slab in our DFT code, with a search for lower electronic states, 3 runs (80 to 82 atoms): 25 to 312 s each on 16 vCPUs (AMD EPYC, Intel Xeon).", "r²SCAN+rVV10 single point on a slab in our DFT code, with a search for lower electronic states, 2 runs (80 to 82 atoms): 118 to 243 s each on 16 vCPUs (AMD EPYC, Intel Xeon).", "optB88-vdW single point on a slab in our DFT code, with a search for lower electronic states, 2 runs (80 to 82 atoms): 35 to 48 s each on 16 vCPUs (AMD EPYC, Intel Xeon).", "RPBE single point on a slab in our DFT code, with a search for lower electronic states, 2 runs (80 to 82 atoms): 28 to 38 s each on 16 vCPUs (AMD EPYC, Intel Xeon).", "searches for saddles and their ends with a learned potential, and not DFT (82 atoms): 26 s on one shared H100.", "rev-vdW-DF2 force constants of an adsorbate by finite differences in our DFT code (82 atoms): 148 s on 16 vCPUs (AMD EPYC)."]}